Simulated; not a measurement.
{"formula": "Cs2Hg3I8", "space_group": "Cm", "property": "relaxed structure and ground state", "method": {"name": "r²SCAN+rVV10", "program": "dft", "spin_orbit_shift_from": {"band gap": "r²SCAN+rVV10+SOC", "formation energy": "r²SCAN+rVV10+SOC"}, "in_general": "The crystal is relaxed with density functional theory in a plane-wave PAW code, using r²SCAN+rVV10, with spin. That is r²SCAN, a meta-GGA functional, with the nonlocal rVV10 term for dispersion forces. DFT starts from a learned potential's guess (PET-MAD or PET-OMat) where that lies near the starting structure, and from the starting structure too where the guess goes far. A few collinear magnetic orders are tried wherever a moment survives, and the relaxation keeps the starting symmetry unless such an order lowers it. All this is at 0 K, for perfectly ordered crystals, without zero-point energy, spin–orbit coupling or a Hubbard U."}, "values": {"volume_Å3_per_atom": 44.58, "density_g_per_cm3": 5.39, "formation_energy_eV_per_atom": -0.801, "cohesive_energy_eV_per_atom": 1.99, "band_gap_eV": 2.03, "least_direct_gap_eV": 2.03, "formation_energy_with_spin_orbit_eV_per_atom": -0.797, "band_gap_with_spin_orbit_eV": 1.77, "magnetic_order": "none"}, "structure": {"cell": {"a": 7.37, "b": 21.858, "c": 7.665, "beta": 110.16}, "sites": [["Cs", "4b", 0, 0.1309, 0], ["Hg", "2a", 0.2257, 0, 0.5516], ["Hg", "4b", 0.3784, 0.1942, 0.6405], ["I", "2a", 0.3204, 0, 0.9272], ["I", "2a", 0.8759, 0, 0.2753], ["I", "4b", 0.0101, 0.3067, 1.0202], ["I", "4b", 0.4606, 0.3086, 0.4961], ["I", "4b", 0.4777, 0.0943, 0.4646]], "relaxed_in": "r²SCAN+rVV10", "starting_structure": "a calculated one from the Materials Project", "before_relaxation": {"space_group": "Cm", "cell": {"a": 7.494, "b": 22.362, "c": 7.89, "beta": 109.2}, "sites": [["Cs", "4b", 0, 0.1328, 0], ["Hg", "2a", 0.2146, 0, 0.5385], ["Hg", "4b", 0.3611, 0.1924, 0.6295], ["I", "2a", 0.3013, 0, 0.9017], ["I", "2a", 0.8767, 0, 0.2675], ["I", "4b", 0.0023, 0.3075, 0.9974], ["I", "4b", 0.451, 0.306, 0.4931], ["I", "4b", 0.4538, 0.0957, 0.4472]]}}, "notes_on_the_results": {"notes": ["Relaxed Cs₂Hg₃I₈: space group Cm, 13 atoms in the primitive cell, 44.58 Å³ per atom, 5.39 g/cm³", "Neighbours: Cs has 9 I at 3.85 to 4.63 Å and 3 Hg (1 at 4.62, 1 at 4.67 and 1 at 4.75 Å). Hg1 has 4 I (1 at 2.71, 1 at 2.72 and 2 at 3.00 Å) [HgI₄, with angles of 87, 106, 109 and 131°]. Hg2 has 4 I at 2.73 to 2.89 Å [HgI₄ tetrahedron, angles 102 to 117°]. I1 and I2 have 1 Hg at 2.71 to 2.72 Å and 2 Cs at 3.85 to 3.87 Å. I3 has 1 Hg at 2.73 Å and 3 Cs (1 at 3.85, 1 at 3.91 and 1 at 3.95 Å). I4 has 2 Hg at 2.88 and 2.89 Å (100° apart) and 2 Cs at 4.00 and 4.13 Å. I5 has 2 Hg at 2.79 and 3.00 Å (98° apart) and 2 Cs at 4.13 and 4.63 Å.", "Formation energy: −0.801 eV per atom, from bcc Cs (space group Im-3m), solid Hg (space group R-3m) and solid I₂ (space group Cmce).", "Magnetism: no moments survive from a start with parallel spins.", "Band gap (r²SCAN+rVV10): 2.03 eV, direct, at Γ.", "Band gap in r²SCAN+rVV10, with spin–orbit coupling: 1.77 eV, against 2.03 eV without it. With it the gap is direct, or nearly so.", "In r²SCAN+rVV10 the coupling raises the formation energy by 0.004 eV per atom, to −0.797."]}, "run_times": {"this_calculation": ["r²SCAN+rVV10 single point, 2 runs (13 atoms): 18 s (12 k-points) and 57 s (15 k-points, spin-polarised) on 4 vCPUs (Intel Xeon).", "r²SCAN+rVV10 relaxation, 2 runs (13 atoms): 26 s (15 k-points, 8 steps) and 36 s (75 k-points, 2 steps) on 16 vCPUs (Intel Xeon).", "r²SCAN+rVV10 single point with band energies (13 atoms, 20 k-points, bands at 53 k-points): 26 s on 16 vCPUs (Intel Xeon).", "r²SCAN+rVV10 single point with band energies (13 atoms, 20 k-points, bands at 5 k-points): 23 s on 4 vCPUs (Intel Xeon).", "r²SCAN+rVV10+SOC single point with band energies, 2 runs (13 atoms, 12 k-points): 38 s (bands at 9 k-points) and 39 s (with a search for the band edges over many further k-points) on 16 vCPUs.", "Together these used 51 vCPU-minutes."]}}